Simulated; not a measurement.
{"formula": "Ag2CuZnF6", "space_group": "P2_1/c", "property": "Bader charges", "method": {"name": "r²SCAN+U (U = 3 eV on Cu), with Bader's analysis of the density", "program": "our DFT code", "known_error": "In our tests on over 100 crystals, our DFT code's and VASP's mean charges of an element differed by 0.01 e in the median, and by about 0.3 e at most, in perchlorates, where our DFT code's match a calculation with all the electrons."}, "notes": ["A Bader charge is not an oxidation state: in a salt it's usually smaller, and in an alloy it also counts how the atoms share the space.", "Our own script averages the atoms' charges, and gives any maximum of the density on a bond between two like atoms of a non-metal or metalloid to those atoms.", "The remaining notes are on the crystal's structure and ground state.", "In our tests on five chlorides and bromides, the gap in r²SCAN with a U was up to 1.5 eV too narrow. We have tested no fluoride, whose gap may be several eV too narrow.", "r²SCAN+U can choose the wrong magnetic order, or give one to a crystal that really has none.", "Where Cu is beyond divalent, the gap and the moments can be false: r²SCAN with a U gave both to LaCuO₃, whose films are paramagnetic metals (Wang et al., arXiv:2504.07369, 2025)."], "values": {"mean_charges_e": {"Ag": 0.8, "Cu": 1.44, "Zn": 1.52, "F": -0.76}, "mean_basin_volumes_Å3": {"Ag": 17.9, "Cu": 8.6, "Zn": 8.2, "F": 11.9}}, "structure": {"cell": {"a": 5.453, "b": 5.47, "c": 9.904, "beta": 122.85}, "sites": [["Ag", "4e", 0.2413, 0.0334, 0.7495], ["Cu", "2a", 0, 0, 0], ["Zn", "2d", 0.5, 0, 0.5], ["F", "4e", 0.158, 0.2094, 0.4653], ["F", "4e", 0.2541, 0.6948, 0.4637], ["F", "4e", 0.3354, 0.0154, 0.2665]], "relaxed_in": "r²SCAN+U (U = 3 eV on Cu)", "starting_structure": "a calculated one from the Alexandria database"}, "ground_state": {"method": "r²SCAN+U", "program": "our DFT code", "energy_above_hull_meV_per_atom": 5, "magnetic_order": "antiferromagnetic"}, "run_times": {"this_property": ["Our DFT code, r²SCAN+U single point with Bader charges (40 atoms, 96 k-points, spin-polarised): 2.3 min on 16 vCPUs (AMD EPYC)."]}}